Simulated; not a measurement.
{"formula": "WCl6", "space_group": "P-3m1", "property": "electric field gradients and quadrupole couplings", "method": {"name": "r²SCAN+rVV10", "program": "dft", "known_error": "In our tests on 74 crystals, 83 quadrupole couplings of various elements lay typically 10% from the measured ones, and within 25% four times in five, though small ones can be far off."}, "notes": ["The gradients are for atoms at rest. Vzz is the tensor's principal value of largest size. A coupling is the size of eQVzz/h, for the isotope's tabulated quadrupole moment Q (Stone, IAEA, INDC(NDS)-0833, 2021). A site's number counts its element's sites in the structure's order.", "Spin–orbit coupling is left out, which can move the gradients at and beside W. In our tests it moved some heavy elements' by next to nothing, and Bi's in Bi₂Se₃ by over half.", "We haven't compared a gradient at W1 and W2 with measurement, so the known error doesn't cover it."], "caution": "The crystal's structure or ground state is in some doubt; see the notes after the results.", "structure": {"cell": {"a": 10.423, "c": 5.618}, "sites": [["W", "1a", 0, 0, 0], ["W", "2d", "1/3", "2/3", 0.4877], ["Cl", "6i", 0.1037, 0.8963, 0.2353], ["Cl", "6i", 0.2297, 0.7703, 0.7234], ["Cl", "6i", 0.437, 0.563, 0.2521]], "relaxed_in": "r²SCAN+rVV10", "starting_structure": "a calculated one from the Materials Project"}, "values": {"sites": {"W1": {"Vzz_1e21_V_per_m2": 0.27, "asymmetry": 0.0}, "W2": {"Vzz_1e21_V_per_m2": 0.043, "asymmetry": 0.0}, "Cl1": {"Vzz_1e21_V_per_m2": 9.81, "asymmetry": 0.04, "Vzz_axis": "towards a neighbouring W", "isotope": "35Cl", "quadrupole_coupling_size_MHz": 19.4, "highest_NQR_line_MHz": 9.7}, "Cl2": {"Vzz_1e21_V_per_m2": 9.86, "asymmetry": 0.05, "Vzz_axis": "towards a neighbouring W", "isotope": "35Cl", "quadrupole_coupling_size_MHz": 19.5, "highest_NQR_line_MHz": 9.75}, "Cl3": {"Vzz_1e21_V_per_m2": 9.79, "asymmetry": 0.05, "Vzz_axis": "towards a neighbouring W", "isotope": "35Cl", "quadrupole_coupling_size_MHz": 19.3, "highest_NQR_line_MHz": 9.68}}}, "ground_state": {"method": "r²SCAN+rVV10", "program": "dft", "energy_above_hull_meV_per_atom": 0, "magnetic_order": "none"}, "notes_on_the_results": {"notes": ["By Löwdin's projections, Cl1's p orbital along the axis of Vzz holds 1.65 electrons, and the two across it 1.80 each on average; Cl2's p orbital along the axis of Vzz holds 1.65 electrons, and the two across it 1.80 each on average; Cl3's p orbital along the axis of Vzz holds 1.65 electrons, and the two across it 1.80 each on average. These counts move charge from anions to cations, so they compare only between sites with like neighbours, and to about 0.03 electron. In our tests an imbalance of under 0.2 electron followed the gradient poorly.", "The remaining notes are on the crystal's structure and ground state.", "In our tests on crystals of molecules, so narrow a gap in r²SCAN+rVV10 was typically 25 to 40% narrower than HSE06's."]}, "run_times": {"this_property": ["r²SCAN+rVV10 single point with electric field gradients (21 atoms, 84 k-points): 9 s on 16 vCPUs (Intel Xeon).", "r²SCAN+rVV10 single point (21 atoms, 84 k-points): 12 s on 16 vCPUs (AMD EPYC).", "Together these used 5.6 vCPU-minutes."]}}